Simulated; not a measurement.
{"formula": "Au4AlGe", "space_group": "C2/c", "property": "optical response and colour of a metal", "method": {"name": "r²SCAN", "program": "dft", "known_error": "In our tests on 21 metals, its reflectance near 633 nm missed the measured one by 4 percentage points in the median, but by 19 to 28 in copper, TiN and AuAl₂, and in an earlier test by 38 in VN."}, "notes": ["The spectrum is that of independent particles, without local fields or spin–orbit coupling. The free electrons' damping isn't calculated, but taken as 0.1 eV. The transitions between bands are smeared by 0.1 eV, and their lifetimes, which would smooth peaks and dips, are left out.", "A reflectance is a flat surface's at normal incidence, and the colour is that of its mirror reflection in daylight. They and ε are means over polarisations. The film is free-standing and has that mean ε, and the sunlight is AM1.5G. The sphere is far smaller than the wavelength, and a value for a range is a mean over photon energy.", "r²SCAN puts the filled d bands of Au too high, so any transitions from them begin too low, in a true metal by some tenths of an eV.", "The lowest plasmon is taken as the first energy at which ε₁ rises through zero with an ε₂ under 2, or under 5 if that zero is sharp."], "caution": "The crystal's structure or ground state is in some doubt; see the notes after the results.", "structure": {"cell": {"a": 7.612, "b": 10.379, "c": 5.56, "beta": 100.12}, "sites": [["Au", "8f", 0.0787, 0.2208, 0.0237], ["Au", "8f", 0.239, 0.3922, 0.4403], ["Al", "4e", 0, -0.0034, 0.25], ["Ge", "4e", 0, 0.5591, 0.25]], "relaxed_in": "r²SCAN", "starting_structure": "a calculated one from the Alexandria database"}, "values": {"unscreened_plasma_energy_of_free_electrons_eV": 5.74, "least_unscreened_plasma_energy_over_polarisations_eV": 5.54, "polarisation_of_plasmon_and_onset": "none, as they are those of the mean ε", "lowest_plasmon_eV": null, "interband_onset_eV": null, "reflectance_percent": {"450 nm": 69, "550 nm": 71, "633 nm": 74, "650 nm": 74}, "permittivity_at_633_nm": {"ε1": -18, "ε2": 21}, "interband_ε2": {"0.5 eV": 135, "0.75 eV": 87, "1 eV": 55, "1.25 eV": 39, "1.5 eV": 31, "2 eV": 20, "3 eV": 9.4, "5 eV": 5.1}, "plasmonic_quality_−ε1/ε2_at_633_nm": 0.85, "colour_CIELAB": {"L*": 88, "a*": 0, "b*": 3, "C*": 3}, "sunlight_absorbed_by_an_opaque_piece_percent": 25, "daylight_through_a_10_nm_film_percent": 20, "width_of_hyperbolic_range_eV": 0.0, "absorption_of_a_small_sphere_in_water_um2_per_um3": {"400 to 700 nm": 14, "700 to 1350 nm": 2.7}, "mean_interband_ε2_from_800_to_2500_nm": 63}, "ground_state": {"method": "r²SCAN", "program": "dft", "energy_above_hull_meV_per_atom": 129, "magnetic_order": "none"}, "notes_on_the_results": {"notes": ["The free electrons' plasma energy is 5.74 eV (5.9 at 28° from c, 5.8 along b and 5.5 at 38° from a). The mean ε₁ first rises through zero at 11.18 eV, but with an ε₂ of 2.0 that is too damped to count as a plasmon. With such a loss a zero counts only if its width is under a fifth of its energy, and this one's width is more than that energy. The mean ε has no plasmon up to 21 eV.", "The mean ε₂ of the transitions between bands is already over 1 at 0.3 eV, the lowest energy that is looked at, so no onset is given.", "At 633 nm, depending on the polarisation, the reflectance runs from 70 to 78%, a contrast of 8 points.", "The absorption of a small sphere of it in water has no strong, clear peak between 0.5 and 5 eV, but rises to 97 μm² per μm³ by 5 eV. The sphere's plasmon needs ε₁ near −3.5 and a small ε₂.", "The remaining notes are on the crystal's structure and ground state.", "Started from a learned potential's guess instead, DFT relaxes the crystal into another form, with space group C2/c and 18.36 Å³ per atom, which is 34 meV per atom lower, and which the energy above the hull doesn't count."]}, "run_times": {"this_property": ["r²SCAN single point with independent-particle optics (12 atoms, 288 k-points, 160 bands, k·p interpolation between the k-points): 1.8 min on 16 vCPUs (Intel Xeon)."]}}